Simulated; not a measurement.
{"formula": "KSrScBr6", "space_group": "P-31c", "property": "electric field gradients and quadrupole couplings", "method": {"name": "r²SCAN+rVV10", "program": "dft", "known_error": "In our tests on 74 crystals, 83 quadrupole couplings of various elements lay typically 10% from the measured ones, and within 25% four times in five, though small ones can be far off."}, "notes": ["The gradients are for atoms at rest. Vzz is the tensor's principal value of largest size. A coupling is the size of eQVzz/h, for the isotope's tabulated quadrupole moment Q (Stone, IAEA, INDC(NDS)-0833, 2021).", "The remaining notes are on the crystal's structure and ground state.", "The gap of a halide in r²SCAN+rVV10 is typically 25 to 35% too narrow, by our tests."], "structure": {"cell": {"a": 7.444, "c": 13.162}, "sites": [["K", "2b", 0, 0, 0], ["Sr", "2c", "1/3", "2/3", 0.25], ["Sc", "2d", "2/3", "1/3", 0.25], ["Br", "12i", 0.0381, 0.3839, 0.6315]], "relaxed_in": "r²SCAN+rVV10", "starting_structure": "a calculated one from the Alexandria database"}, "values": {"sites": {"K": {"Vzz_1e21_V_per_m2": 0.173, "asymmetry": 0.0, "isotope": "39K", "quadrupole_coupling_size_MHz": 0.253, "highest_NQR_line_MHz": 0.126}, "Sr": {"Vzz_1e21_V_per_m2": 2.42, "asymmetry": 0.0, "isotope": "87Sr", "quadrupole_coupling_size_MHz": 17.8, "highest_NQR_line_MHz": 2.97}, "Sc": {"Vzz_1e21_V_per_m2": -0.22, "asymmetry": 0.0, "isotope": "45Sc", "quadrupole_coupling_size_MHz": 1.18, "highest_NQR_line_MHz": 0.253}, "Br": {"Vzz_1e21_V_per_m2": 11.3, "asymmetry": 0.69, "Vzz_axis": "towards a neighbouring Sc", "isotope": "79Br", "quadrupole_coupling_size_MHz": 84.7, "highest_NQR_line_MHz": 45.6}}}, "ground_state": {"method": "r²SCAN+rVV10", "program": "dft", "energy_above_hull_meV_per_atom": 36, "magnetic_order": "none"}, "notes_on_the_results": {"notes": ["By Löwdin's projections, Br's p orbital along the axis of Vzz holds 1.77 electrons, and the two across it 1.86 each on average. These counts move charge from anions to cations, so they compare only between sites with like neighbours, and to about 0.03 electron. In our tests an imbalance of under 0.2 electron followed the gradient poorly."]}, "run_times": {"this_property": ["r²SCAN+rVV10 single point with electric field gradients (18 atoms, 75 k-points): 10 s on 16 vCPUs (Intel Xeon).", "r²SCAN+rVV10 single point (18 atoms, 75 k-points): 15 s on 16 vCPUs (Intel Xeon).", "Together these used 6.7 vCPU-minutes."]}}